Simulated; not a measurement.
{"formula": "Cs3PmV2O8", "space_group": "P-3m1", "property": "relaxed structure and formation energy", "method": {"name": "r²SCAN", "program": "our DFT code", "known_error": "On compounds of trivalent lanthanides with 4f in the core in our tests, it missed measured volumes by 1.5% and five formation enthalpies by 0.1 eV per atom on average. Its competing phases and elements may have used any of our builds. Put on one zero, their energies agreed within 0.13 meV per atom in nine of ten, but about one magnetic run in fifty ended in another state."}, "notes": ["A learned potential took the relaxation's first steps, and DFT finished it. No distortion of lower symmetry was looked for, except any that an order of spins or orbitals brings, so the crystal may be unstable against one.", "The hull is built from a list of measured and predicted phases of these elements, in the same method. Most of those were relaxed by a learned potential and then loosely by DFT, which in a few left the potential's cell as it was.", "The density takes Pm's mass number as 145.", "A label such as Cs1 counts that element's sites, in the structure's order.", "The formation energy is relative to bcc Cs, double hcp Pm, bcc V and O₂ molecules.", "Our list of phases has no other structure of this formula, so none was compared.", "Pm is calculated as trivalent, with its 4f electrons held in the core, so their moment and levels are left out. Its PAW file is pslibrary's, regenerated with an added f projector that was set by agreement with VASP.", "Holding 4f in the core leaves false steps in formation energy from one lanthanide to the next. In our tests against measurement, and relative to La₂O₃, the sesquioxides in plain r²SCAN are bound too weakly by 0.4 eV for each Pr, 0.25 for Nd and 0.1 for Sm, and too strongly by up to 0.1 for Tb to Er and 0.2 for Tm. Gd's and Lu's, with 4f in the valence, are 0.15 and 0.2 too weak on that scale. The steps are smaller in alloys. The energy above the hull mostly cancels these steps. A frozen 4f shell overstates the lanthanides' contraction. In our r²SCAN tests against measured cells, insulators' volumes were typically 2% too large with Pr or Nd and 1 to 2% too small with Dy to Tm, against 0.5% too large with Y, La or Lu.", "Promethium has no stable isotope, so this crystal is radioactive.", "The gap in r²SCAN is usually too narrow, but the 4f levels that are left out, above all Pr's and Tb's, can really lie inside a wide gap, and make the real one narrower still."], "structure": {"cell": {"a": 6.185, "c": 8.344}, "sites": [["Cs", "1a", 0, 0, 0], ["Cs", "2d", "1/3", "2/3", 0.2765], ["Pm", "1b", 0, 0, 0.5], ["V", "2d", "1/3", "2/3", 0.7288], ["O", "2d", "1/3", "2/3", 0.9272], ["O", "6i", 0.1798, 0.8202, 0.6618]], "relaxed_in": "r²SCAN", "before_relaxation": {"source": "a calculated one from the Alexandria database", "space_group": "P-3m1", "cell": {"a": 6.256, "c": 8.482}, "sites": [["Cs", "1a", 0, 0, 0], ["Cs", "2d", "1/3", "2/3", 0.2732], ["Pm", "1b", 0, 0, 0.5], ["V", "2d", "1/3", "2/3", 0.7268], ["O", "2d", "1/3", "2/3", 0.9263], ["O", "6i", 0.1786, 0.8214, 0.66]]}}, "values": {"formation_energy_eV_per_atom": -2.768, "energy_above_hull_meV_per_atom": 0, "band_gap_eV": 3.79, "gap_is_direct": false, "least_direct_gap_eV": 3.89, "density_g_per_cm3": 4.65, "volume_Å3_per_atom": 19.74, "magnetic_order_without_4f_moments": "none", "dimensions_of_bonding": 3, "is_polar": false, "nearest_neighbours_Å": {"V–O": 1.66, "Pm–O": 2.35, "Cs–O": 2.91}, "neighbours": {"Cs1": "12 O (6 at 3.42 and 6 at 3.62 Å)", "Cs2": "7 O (1 at 2.91 and 6 at 3.14 Å) [3 more O at 3.61 Å]", "Pm": "6 O at 2.35 Å [PmO₆ octahedron]", "V": "4 O (1 at 1.66 and 3 at 1.74 Å) [VO₄ tetrahedron]", "O1": "1 V at 1.66 Å and 4 Cs (1 at 2.91 and 3 at 3.62 Å)", "O2": "1 V at 1.74 Å, 1 Pm at 2.35 Å and 3 Cs (2 at 3.14 and 1 at 3.42 Å)"}, "shortest_distances_of_other_pairs_Å": {"Cs–V": 3.57}, "lowest_mixture_of_other_formulas": [{"formula": "Cs4V2O7", "space_group": "C2/m", "share_of_atoms": 0.696, "formation_energy_eV_per_atom": -2.471, "structure_is_by_analogy": true}, {"formula": "PmVO4", "space_group": "I4_1/amd", "share_of_atoms": 0.214, "formation_energy_eV_per_atom": -3.267, "structure_is_by_analogy": true}, {"formula": "Pm2O3", "space_group": "Ia-3", "share_of_atoms": 0.089, "formation_energy_eV_per_atom": -3.675, "structure_is_from": "the Materials Project"}], "energy_above_that_mixture_meV_per_atom": -19}, "notes_on_the_results": {"notes": ["Through its 6 O, Pm shares corners with 6 V. Through its 4 O, V shares corners with 3 Pm. That count leaves out Cs.", "The relaxed crystal is itself among the listed phases, one from Alexandria.", "No moments survive from a start with parallel spins.", "The band gap is indirect, from a point near k = (0.29, 0, 0.22) to Γ. The least direct gap lies at a point near k = (0, 0, 0.17). Here k is in the reciprocal axes of the conventional cell."]}, "run_times": {"relaxation_and_ground_state": ["The learned potential PET-OMat, first guess at the structure, which DFT may not use (14 atoms): 7 s on 4 vCPUs (Intel Xeon).", "Our DFT code, r²SCAN single point, 2 runs (14 atoms): 14 s (36 k-points, spin-polarised) and 16 s (144 k-points) on 4 vCPUs (Intel Xeon).", "Our DFT code, r²SCAN relaxation (14 atoms, 36 k-points, 6 steps): 14 s on 4 vCPUs (Intel Xeon).", "Our DFT code, r²SCAN single point with band energies, 2 runs (14 atoms, 36 k-points): 15 s (bands at 28 k-points) and 27 s (bands at 47 k-points) on 4 vCPUs (Intel Xeon).", "Together these used 6.2 vCPU-minutes."]}}